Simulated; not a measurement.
{"formula": "CaLaCuAl7", "space_group": "P4mm", "property": "relaxed structure and formation energy", "method": {"name": "r²SCAN", "program": "dft", "known_error": "On alloys and other crystals with few anions or none in our tests, it missed measured formation enthalpies by 0.05 eV per atom and volumes by 1.5% on average. Its competing phases and elements may have used one too. Put on one zero, their energies agreed within 0.13 meV per atom in nine of ten, but about one magnetic run in fifty ended in another state."}, "notes": ["A learned potential took the relaxation's first steps, and DFT finished it. No distortion of lower symmetry was looked for, except any that an order of spins or orbitals brings, so the crystal may be unstable against one.", "The hull is built from a list of measured and predicted phases of these elements, in the same method. Most of those were relaxed by a learned potential and then loosely by DFT, which in a few left the potential's cell as it was.", "In our tests the cohesive energies of 22 transition metals missed by 0.4 eV per atom on average, and a compound carries its elements' errors in proportion.", "The states at the Fermi level are averaged over about 0.1 eV.", "A label such as Al1 counts that element's sites, in the structure's order.", "The formation energy is relative to fcc Ca, double hcp La, fcc Cu and fcc Al.", "Our list of phases has no other structure of this formula, so none was compared."], "values": {"formation_energy_eV_per_atom": -0.373, "energy_above_hull_meV_per_atom": 3, "cohesive_energy_eV_per_atom": 3.88, "band_gap_eV": 0.0, "states_at_fermi_level_per_eV_per_atom": 0.25, "unenhanced_sommerfeld_coefficient_mJ_per_K2_per_mol_of_atoms": 0.59, "density_g_per_cm3": 3.57, "volume_Å3_per_atom": 20.04, "magnetic_order": "none", "dimensions_of_bonding": 3, "is_polar": true, "nearest_neighbours_Å": {"Cu–Al": 2.4, "Al–Al": 2.55, "Ca–Al": 3.2, "La–Al": 3.25}, "neighbours": {"Ca": "12 Al (4 at 3.20, 4 at 3.34 and 4 at 3.46 Å) and 4 Cu at 3.29 Å", "La": "16 Al at 3.25 to 3.60 Å", "Cu": "5 Al (1 at 2.40 and 4 at 2.47 Å) and 4 Ca at 3.29 Å", "Al1 and Al2": "5 Al at 2.55 to 2.68 Å and 4 La at 3.25 to 3.29 Å", "Al3": "1 Cu at 2.40 Å, 4 Al at 2.69 Å and 4 Ca at 3.20 Å", "Al4": "2 Cu at 2.47 Å, 6 Al (2 at 2.68 and 4 at 3.01 Å), 2 Ca at 3.34 Å and 2 La at 3.56 Å [distorted cuboctahedron]", "Al5": "8 Al (2 at 2.65, 2 at 2.69 and 4 at 3.01 Å), 2 Ca at 3.46 Å and 2 La at 3.60 Å [distorted cuboctahedron]"}, "lowest_mixture_of_other_formulas": [{"formula": "CaCu2Al5", "space_group": "Immm", "share_of_atoms": 0.4, "formation_energy_eV_per_atom": -0.323, "structure_is_from": "Alexandria"}, {"formula": "La3Al11", "space_group": "Immm", "share_of_atoms": 0.35, "formation_energy_eV_per_atom": -0.414, "structure_is_from": "the Materials Project"}, {"formula": "CaAl2", "space_group": "Fd-3m", "share_of_atoms": 0.15, "formation_energy_eV_per_atom": -0.363, "structure_is_from": "the Materials Project"}, {"formula": "LaAl3", "space_group": "P6_3/mmc", "share_of_atoms": 0.1, "formation_energy_eV_per_atom": -0.481, "structure_is_from": "the Materials Project"}], "energy_above_that_mixture_meV_per_atom": 3}, "structure": {"cell": {"a": 4.257, "c": 11.062}, "sites": [["Ca", "1a", 0, 0, 0], ["La", "1b", 0.5, 0.5, 0.4904], ["Cu", "1b", 0.5, 0.5, 0.1194], ["Al", "1a", 0, 0, 0.3795], ["Al", "1a", 0, 0, 0.6104], ["Al", "1b", 0.5, 0.5, 0.9023], ["Al", "2c", 0.5, 0, 0.2329], ["Al", "2c", 0.5, 0, 0.7532]], "relaxed_in": "r²SCAN", "before_relaxation": {"source": "a calculated one, made by putting other elements into a structure from the Materials Project or the Crystallography Open Database and relaxing it with the learned potential PET-OMat", "space_group": "P4mm", "cell": {"a": 4.256, "c": 11.183}, "sites": [["Ca", "1a", 0, 0, 0], ["La", "1b", 0.5, 0.5, 0.4903], ["Cu", "1b", 0.5, 0.5, 0.1164], ["Al", "1a", 0, 0, 0.3784], ["Al", "1a", 0, 0, 0.6081], ["Al", "1b", 0.5, 0.5, 0.8997], ["Al", "2c", 0.5, 0, 0.2332], ["Al", "2c", 0.5, 0, 0.7513]]}}, "notes_on_the_results": {"notes": ["No moments survive from a start with parallel spins."]}, "run_times": {"relaxation_and_ground_state": ["The learned potential PET-MAD, first guess at the structure, which DFT may not use (10 atoms): 12 s on 4 vCPUs (AMD EPYC).", "r²SCAN single point, 4 runs (10 atoms): from 10 s (192 k-points, light settings) to 17 s (432 k-points) on 4 vCPUs (AMD EPYC), summing to 57 s.", "r²SCAN relaxation, 2 runs (10 atoms): 12 s (196 k-points, 6 steps) and 13 s (432 k-points, 5 steps) on 16 vCPUs (AMD EPYC).", "r²SCAN single point with band energies (10 atoms, 256 k-points, bands at 121 k-points): 12 s on 16 vCPUs (AMD EPYC).", "Together these used 14 vCPU-minutes."]}}